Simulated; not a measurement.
{"property": "XPS core-level shifts at a defect", "host": "bixbyite Y₂O₃", "formula": "Y2O3", "space_group": "Ia-3", "defect": "Al on a site of Y next to an interstitial O", "symbol": "Al_Y–O_i(+2)", "charge": 2, "series": ["Core-level shifts of Al in bixbyite Y₂O₃", "Core-level shifts of the host's atoms around a guest on a site of Y next to an interstitial O in bixbyite Y₂O₃"], "method": "Every value is calculated by DFT, and not measured, in the plane-wave PAW program VASP 6.6.1. The cell has 160 sites, on a lattice from r²SCAN in our DFT code, with one mean-value k-point, a cutoff of 410 eV and the PAW files Al_GW, O and Y_sv. The start is the lowest state of this charge in an earlier search of many sites, shapes and spins, in r²SCAN and HSE06. Its relaxation is in the meta-GGA r²SCAN, as a closed shell. That state's bonds, charges and core levels are used to choose at most three atoms, within 5.5 Å of the defect. On that structure, r²SCAN, the screened hybrid HSE06 and the GGA PBEsol give each one's binding energy as the difference of two total energies (ΔSCF), without and with a whole core hole. Its electron leaves the cell, the valence electrons relax, and the atoms and the other core electrons are held. The hole has no spin, and there is no spin–orbit coupling. Such an energy holds a constant of the PAW file, so only its shift is given, from a reference in the same supercell. Our own code aligns each cell with the perfect one by its far atoms' core levels, and takes out the potential of a charged defect's images, as Kumagai and Oba's point charges (Phys. Rev. B 89, 195205) in the crystal's calculated static permittivity. Bader charges are from critic2, with the smooth valence density summed in the whole density's basins, so they can differ from all-electron ones. The warm-ups start from neutral atoms' density, which in a charged cell draws a harmless warning from VASP's mixer (BRMIX).", "definitions": "A positive shift is to a higher binding energy. It's that between two peaks of one sample, with one Fermi level, in the limit of few defects. A defect that moves the Fermi level also moves all the peaks together, which isn't counted. A charged defect's own potential is counted, with no screening by free carriers or by a nearby defect of the other sign. The initial-state part is from the Kohn–Sham core level in the ground state, and the screening part is the rest, which is negative where the electrons screen the hole better than at the reference. The final state is the one that an SCF with a closed shell reached, and there are no satellites, widths or intensities. Few atoms lie beside a dilute defect, so a shift doesn't show that its peak could be seen. A small v is a vacancy.", "lab_check": "This method missed its lab check, whose mark was a mean miss of 25%. On 36 shifts of a host's atom with one or two known bonds changed, r²SCAN's mean miss was 0.63 eV, or 56% of the measured shifts' mean size (59% in HSE06 and 52% in PBEsol). Of the 34 that were measured at 0.3 eV or more, it gave 33 the right sign and 1 almost no shift, but it gave the smaller shift of Si–H in silicon the wrong sign. All are lines of O, C, Si, Ge or As, so no metal's line was checked, and none was measured at a lone defect in a bulk crystal. They are of the same bond at a surface, at an interface or in a film, where its strain, screening and charge differ. Our shift was too large in 13 of the 14 where our defect was charged (mostly O–H), and too small in 15 of the 22 where it was neutral. On 6 shifts between two forms of a guest, mostly in heavily doped or implanted samples, r²SCAN's mean miss was 2.55 eV (89%), with every sign right. Most of that miss is from two shifts in SiO₂ between forms of opposite charge, which it made about 2.5 times too large.", "known_error": "In our tests in r²SCAN, a cell about twice as large moved 35 shifts at 16 charged defects by a mean 0.02 eV (1.5% of their mean size) and at most 0.08, and 12 shifts at 6 neutral ones by a mean 0.04 eV (6%) and at most 0.15, at a deep defect in silicon. A cutoff of 600 eV with harder PAW files for the light elements moved 20 shifts by a mean 0.01 eV (0.7%). Like atoms' core levels in the perfect cells differ by up to 0.04 eV, and mostly by under 0.01, so a shift of under 0.1 eV means little. Searching 61 defects again, with three times the random moves, found a lower state at 7 of their 183 stable charges (4%).", "notes": ["In our tests on a few gas molecules, the frozen core of this PAW file for Al put two Al 2p shifts a mean 0.15 eV (12%) off all-electron ΔSCF's in PySCF."], "lines": [{"line": "Al 2p", "atom": "Al2", "which": "the defect's own Al", "neighbours_in_r²SCAN": "5 O at 1.83 to 1.95 Å", "Bader_charge_in_r²SCAN_e": 2.49, "against": "the line of Al_Y(0) in the same crystal", "shift_eV": {"r²SCAN": 0.87, "HSE06": 0.89, "PBEsol": 0.8}, "agreement_between_methods": "The three methods agree on the sign. They span 0.09 eV, or 11% of their mean size.", "parts_in_r²SCAN_eV": {"initial_state": 0.91, "screening": -0.04}, "alignment_and_images_included_in_r²SCAN_eV": 0.49, "reference_sites_in_r²SCAN": [{"neighbours": "4 O at 1.85 to 1.89 Å", "Bader_charge_e": 2.48}]}, {"line": "O 1s", "atom": "O1", "which": "part of the defect itself, on no site of O's own or sharing one", "neighbours_in_r²SCAN": "2 O at 1.46 to 1.47 Å and 1 Al at 1.93 Å", "Bader_charge_in_r²SCAN_e": -0.29, "against": "the line of O in the perfect crystal", "note": "With the hole the lowest empty level lies only 0.08 eV in r²SCAN and 0.05 eV in PBEsol above the highest filled one, at this k-point, and the far atoms feel only part of the charge that they do of a hole in the perfect crystal (59% in r²SCAN and 50% in PBEsol). So some charge may have fallen towards that hole, or another final state may lie close by, and this shift is less sure.", "shift_eV": {"r²SCAN": 6.58, "HSE06": 7.01, "PBEsol": 6.26}, "agreement_between_methods": "The three methods agree on the sign. They span 0.75 eV, or 11% of their mean size.", "parts_in_r²SCAN_eV": {"initial_state": 6.76, "screening": -0.18}, "alignment_and_images_included_in_r²SCAN_eV": 0.47, "reference_sites_in_r²SCAN": [{"neighbours": "4 Y at 2.25 to 2.33 Å", "Bader_charge_e": -1.47}]}, {"line": "Y 3d", "atom": "Y18", "which": "of the Y at and around the defect, the one with the largest initial-state shift, which is on or near a site of its own, 3.6 Å from the nearest part of the defect", "neighbours_in_r²SCAN": "6 O at 2.19 to 2.69 Å", "Bader_charge_in_r²SCAN_e": 2.2, "against": "the line of Y on the same kind of site in the perfect crystal", "shift_eV": {"r²SCAN": 0.88, "HSE06": 0.93, "PBEsol": 0.85}, "shift_from_the_mean_line_of_all_its_sites_eV": {"r²SCAN": 0.86, "HSE06": 0.9, "PBEsol": 0.82}, "agreement_between_methods": "The three methods agree on the sign. They span 0.08 eV, or 9% of their mean size.", "parts_in_r²SCAN_eV": {"initial_state": 0.89, "screening": -0.01}, "alignment_and_images_included_in_r²SCAN_eV": 0.45, "reference_sites_in_r²SCAN": [{"share": 0.25, "neighbours": "6 O at 2.28 Å", "Bader_charge_e": 2.21, "shift_from_the_mean_eV": 0.08}, {"is_this_atom's": true, "share": 0.75, "neighbours": "6 O at 2.25 to 2.33 Å", "Bader_charge_e": 2.2, "shift_from_the_mean_eV": -0.03}]}], "structure_in_r²SCAN": {"shape": "One O lies between the sites, with 2 O at 1.46 to 1.47 Å and 1 Al at 1.93 Å. One Al lies 0.72 Å from a 6-fold site of Y, with 5 O at 1.83 to 1.95 Å. Those two atoms are 1.93 Å apart. The site of Y that holds Al is of kind 2 of 2, which has 6 O at 2.25 to 2.33 Å in the perfect crystal.", "largest_force_eV_per_Å": 0.02, "triplet_above_the_closed_shell_at_this_structure_and_k_point_eV": 2.86, "nearest_and_most_shifted_atoms": {"columns": "atom, x, y and z (Å from the defect's middle), Bader charge (e), and initial-state shift (eV; Al 2p, O 1s and Y 3d) from its own site in the perfect crystal, or for one of the defect's own atoms from its reference", "rows": ["O1 -0.940 -0.180 -0.135 -0.29 +6.76", "Al2 0.940 0.180 0.135 +2.49 +0.91", "O3 -1.522 -0.596 1.134 -0.71 +3.70", "O4 -1.507 1.038 -0.722 -0.72 +3.66", "O5 1.457 1.509 -1.019 -1.55 +0.90", "O6 1.450 -1.150 1.293 -1.55 +0.91", "O7 1.004 1.431 1.566 -1.54 +0.52", "O8 1.112 -1.092 -1.336 -1.51 +0.43", "Y9 -2.863 -2.514 0.440 +2.21 +0.63", "Y10 -2.863 0.150 -2.554 +2.21 +0.60", "Y11 2.582 -2.480 -0.222 +2.19 +0.38", "Y12 2.594 0.157 -2.542 +2.21 +0.40", "Y13 2.569 0.223 2.829 +2.21 +0.51", "Y14 2.558 2.857 0.506 +2.19 +0.47", "O15 -3.859 -1.303 -1.140 -1.46 +0.49", "O16 3.920 1.233 1.308 -1.46 +0.44", "Y17 -0.070 -2.087 2.779 +2.21 +0.88", "Y18 -0.060 2.476 -2.480 +2.20 +0.89", "Y19 -0.133 3.133 2.764 +2.21 +0.65"]}, "references": {"Al_Y(0)": "One Al lies on a 6-fold site of Y, with 4 O at 1.85 to 1.89 Å. The site of Y that holds Al is of kind 2 of 2, which has 6 O at 2.25 to 2.33 Å in the perfect crystal."}, "primitive_cell_Å": ["5.3045 5.3045 5.3045", "5.3045 -5.3045 -5.3045", "-5.3045 5.3045 -5.3045"], "supercell_matrix": [[-1, 1, 0], [0, -1, 1], [1, 2, 1]], "nearest_image_Å": 15}, "run_times": ["r²SCAN relaxation in VASP, with core levels and a triplet's single point, 2 runs (160 to 161 atoms): 1,263 to 1,436 s each on 16 vCPUs (Intel Xeon).", "r²SCAN relaxation of the perfect cell in VASP, with core levels and Bader charges (160 atoms): 566 s on 16 vCPUs (AMD EPYC).", "r²SCAN single point in VASP, and its Bader charges in critic2, 3 runs (160 to 161 atoms): 403 to 779 s each on 16 vCPUs (AMD EPYC, Intel Xeon).", "r²SCAN single points without a core hole and with each, in VASP, from a semilocal warm-up, 4 runs (160 to 161 atoms): 532 to 3,636 s each on 16 vCPUs (AMD EPYC).", "HSE06 single point without a core hole, in VASP, from a semilocal warm-up, 3 runs (160 to 161 atoms): 2,956 to 4,765 s each on 16 vCPUs (AMD EPYC).", "HSE06 single point with a core hole, in VASP, from a semilocal warm-up, 7 runs (160 to 161 atoms): 2,355 to 4,242 s each on 16 vCPUs (AMD EPYC, Intel Xeon).", "PBEsol single points without a core hole and with each, in VASP, from a semilocal warm-up, 4 runs (160 to 161 atoms): 437 to 1,552 s each on 16 vCPUs (AMD EPYC, Intel Xeon).", "PBEsol single point without a core hole, in VASP, from a semilocal warm-up (160 atoms): 256 s on 16 vCPUs (AMD EPYC)."]}